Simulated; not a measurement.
{"title": "The resistivity that dilute H adds to CuAl", "method": "Plane-wave PAW DFT in our DFT code, at 570 eV with a Fermi–Dirac smearing of 0.1 eV. In a small cell of 80 sites, r²SCAN relaxed each defect from one or more shaken starts with no symmetry, and the lowest end was searched for lower electronic and magnetic states in each functional but LAK, which is run without spin, and only where r²SCAN finds no moment. A moment that gains under 0.01 eV is dropped. That form, and up to two within 0.2 eV of it, were then relaxed with their symmetry held in a large cell of 240 sites at the crystal's own lattice, which chose between them. The resistivity is that of a lone defect in the infinite metal, to all orders in the large cell's self-consistent potential (on 3×3×3 k-points), and is averaged over its equivalent sites and orientations. One at.% is one defect for each 100 of the crystal's atoms. At the Al site 4i (number 1), a separate search in that small cell began with the guest in holes beside the empty site, or in the place of an unlike neighbour that had moved onto it. A few of its lowest new ends were further starts, and were ranked in the large cell too. One is taken if it's lower by about 0.02 eV or more. PBEsol, RPBE and LAK take the same structure, scaled to their own volume of the crystal. It's the cold, dilute limit, with no phonons, clusters or Kondo effect, and with no spin–orbit coupling unless that is named.", "our tests": "In our r²SCAN tests on about ten symmetric defects in six good metals, a denser mesh or a smearing of 0.04 eV changed the resistivity by at most 2%, and a cell of half the size by at most 4% (or 5% for one very weak scatterer). On 28 impurities' places, about twice as many fresh starts of the same kinds found nothing lower by more than about 0.01 eV, but other kinds of start often did. The functionals' spread is no bound on the error. Every guest between the sites also had a separate search, which began with it in a host atom's place. That found a lower form for about one in twelve, all in compounds, and their records give that form or tell of it. About half of all the guests between the sites also had a wider search in VASP, which led to a form lower than ours for about 4% of them, so some of the rest probably have one too. Where H, B, C, N, O, F, P, S, Cl or Ar stands for a host atom, it was also searched from farther off that site. That found a lower form or pair at about one site in five, as their records say. Other guests had that search only in a few roomy hosts. About 600 of the searched sites also had a wider search in VASP, which led to a still lower form or pair at about 4% of them, so some of the rest probably have one too.", "lab check": "This method passed its lab check on elemental metals. The main method differed from the measured residual resistivities of 67 solutes and vacancies, in 12 elemental metals, by 30% on average, where our limit for passing is 35%. The 6 vacancies were off by a factor of 1.6 on average (5 too high), and the 12 solutes in cobalt by a factor of 1.6 on average (11 too low). The worst was a magnetic solute, too low by a factor of 4.9 in r²SCAN, but within a quarter in three other functionals. The main method differed from 6 less certain values, among them Ru's only two, by a factor of 2.3 on average. We found no measurement for Rh, Ir or a compound.", "host": {"formula": "CuAl", "structure": "space group C2/m", "space group": "C2/m (12)", "a, b and c in r²SCAN, Å": [11.977, 4.065, 6.856], "α, β and γ, degrees": [90.0, 124.9, 90.0]}, "defects": [{"defect": "H between the sites", "the added resistivity in the dilute limit, in µΩ·cm per at.%, as a mean over directions": {"r²SCAN": 2.17, "PBEsol": 2.15, "RPBE": 2.22, "LAK": 2.22}, "the methods' range, as % of their mean": 3, "that resistivity along each axis, in r²SCAN": {"a": 2.81, "b": 1.57, "c": 2.38}, "that resistivity from the small cell, in r²SCAN": {"relaxed": 2.24}, "the relaxed defect, in r²SCAN": {"nearest atoms' distances from it, Å (and those of their sites in the perfect crystal)": ["1 Cu at 1.64 (1.61)", "1 Al at 2.03 (1.98)"], "largest move of a host atom, Å": 0.11, "swelling of the crystal at a fixed number of sites, Å³, from the stress": 2.2, "Bader charge, e": -0.8}, "search": {"starts": 7, "of which ended in this form": 2, "next lowest ends, in r²SCAN": [{"eV higher, in the small cell": 0.3, "nearest atoms": {"Cu": 2, "Al": 2}, "shortest distance, Å": 1.68}, {"eV higher, in the small cell": 0.3, "nearest atoms": {"Cu": 4, "Al": 2}, "shortest distance, Å": 1.84}, {"eV higher, in the small cell": 0.43, "nearest atoms": {"Cu": 2, "Al": 2}, "shortest distance, Å": 1.68}]}}, {"defect": "H bound to a vacancy on the Al site 2d", "the added resistivity in the dilute limit, in µΩ·cm per at.%, as a mean over directions": {"r²SCAN": 6.53, "PBEsol": 5.95, "RPBE": 5.97, "LAK": 6.74}, "the methods' range, as % of their mean": 13, "that resistivity along each axis, in r²SCAN": {"a": 8.36, "b": 5.23, "c": 5.83}, "that resistivity from the small cell, in r²SCAN": {"relaxed": 6.77, "with the host's atoms left on their sites": 7.85}, "the relaxed defect, in r²SCAN": {"nearest atoms' distances from it, Å (and those of their sites in the perfect crystal)": ["1 Cu at 1.65 (1.70)", "1 Cu at 1.73 (1.75)", "1 Al at 1.89 (1.86)"], "largest move of a host atom, Å": 0.14, "distance from the site's middle, Å": 1.23, "swelling of the crystal at a fixed number of sites, Å³, from the stress": -4.7, "Bader charge, e": -0.48}, "search": {"starts": 6, "of which ended in this form": 4, "next lowest ends, in r²SCAN": [{"eV higher, in the small cell": 0.6, "nearest atoms": {"Cu": 3, "Al": 1}, "shortest distance, Å": 1.67}, {"eV higher, in the small cell": 0.81, "nearest atoms": {"Cu": 3, "Al": 1}, "shortest distance, Å": 1.63}]}}, {"defect": "H at a vacancy of Cu, near Cu on the Al site 4i (number 1)", "the added resistivity in the dilute limit, in µΩ·cm per at.%, as a mean over directions": {"r²SCAN": 8.04, "PBEsol": 7.39, "RPBE": 7.48, "LAK": 8.09}, "the methods' range, as % of their mean": 9, "that resistivity along each axis, in r²SCAN": {"a": 9.5, "b": 7.09, "c": 6.22}, "that resistivity from the small cell, in r²SCAN": {"relaxed": 8.35}, "the relaxed defect, in r²SCAN": {"nearest atoms' distances from it, Å (and those of their sites in the perfect crystal)": ["1 Cu at 1.70 (1.44)", "2 Al at 2.01 (2.06)", "1 Al at 2.08 (2.22)"], "largest move of a host atom, Å": 2.4, "distance from the site's middle, Å": 1.76, "its distance from the nearest site, which is Cu's, Å": 1.44, "host atoms that moved over 1 Å": ["Cu by 2.40 Å, to 0.06 Å from the nearest site, which is Al's"], "swelling of the crystal at a fixed number of sites, Å³, from the stress": -7.0, "Bader charge, e": -0.76}, "search": {"starts": 13, "of which ended in this form": 1, "next lowest ends, in r²SCAN": [{"eV higher, in the large cell": 0.07, "nearest atoms": {"Cu": 2, "Al": 1}, "shortest distance, Å": 1.66}, {"eV higher, in the large cell": 0.08, "nearest atoms": {"Cu": 1}, "shortest distance, Å": 1.59}, {"eV higher, in the large cell": 0.13, "nearest atoms": {"Cu": 2}, "shortest distance, Å": 1.61}]}}, {"defect": "H begun on the Al site 4i (number 2), with a host atom displaced", "the added resistivity in the dilute limit, in µΩ·cm per at.%, as a mean over directions": {"r²SCAN": 7.28, "PBEsol": 6.65, "RPBE": 6.53, "LAK": 7.29}, "the methods' range, as % of their mean": 11, "that resistivity along each axis, in r²SCAN": {"a": 7.34, "b": 8.24, "c": 5.68}, "that resistivity from the small cell, in r²SCAN": {"relaxed": 7.61, "with the host's atoms left on their sites": 8.85}, "the relaxed defect, in r²SCAN": {"nearest atoms' distances from it, Å (and those of their sites in the perfect crystal)": ["1 Cu at 1.70 (3.86)", "1 Al at 1.80 (1.59)", "2 Cu at 1.92 (2.04)"], "largest move of a host atom, Å": 2.31, "distance from the site's middle, Å": 1.32, "swelling of the crystal at a fixed number of sites, Å³, from the stress": -3.8}, "search": {"starts": 11, "of which ended in this form": 2, "next lowest ends, in r²SCAN": [{"eV higher, in the large cell": 0.1, "nearest atoms": {"Cu": 3}, "shortest distance, Å": 1.66}, {"eV higher, in the large cell": 0.18, "nearest atoms": {"Cu": 3, "Al": 1}, "shortest distance, Å": 1.7}, {"eV higher, in the small cell": 0.34, "nearest atoms": {"Cu": 3}, "shortest distance, Å": 1.68}]}, "doubts": ["Some of these results are doubtful; see the notes after them."], "notes_on_the_results": {"doubts": ["A host atom has moved 2.31 Å from its site, so the name says only how the defect began, and the method is less reliable for it."]}}, {"defect": "H bound to a vacancy on the Cu site 2a", "the added resistivity in the dilute limit, in µΩ·cm per at.%, as a mean over directions": {"r²SCAN": 5.6, "PBEsol": 5.15, "RPBE": 5.22, "LAK": 5.76}, "the methods' range, as % of their mean": 11, "that resistivity along each axis, in r²SCAN": {"a": 6.45, "b": 4.81, "c": 5.51}, "that resistivity from the small cell, in r²SCAN": {"relaxed": 5.36, "with the host's atoms left on their sites": 5.13}, "the relaxed defect, in r²SCAN": {"nearest atoms' distances from it, Å (and those of their sites in the perfect crystal)": ["2 Al at 1.68 (1.58)"], "largest move of a host atom, Å": 0.12, "distance from the site's middle, Å": 1.41, "swelling of the crystal at a fixed number of sites, Å³, from the stress": -0.7, "Bader charge, e": -0.86}, "search": {"starts": 8, "of which ended in this form": 2, "next lowest ends, in r²SCAN": [{"eV higher, in the large cell": 0.04, "nearest atoms": {"Cu": 1, "Al": 2}, "shortest distance, Å": 1.64}, {"eV higher, in the large cell": 0.06, "nearest atoms": {"Cu": 1, "Al": 2}, "shortest distance, Å": 1.65}, {"eV higher, in the small cell": 0.09, "nearest atoms": {"Cu": 2}, "shortest distance, Å": 1.65}]}}, {"defect": "H bound to a vacancy on the Cu site 4i (number 1)", "the added resistivity in the dilute limit, in µΩ·cm per at.%, as a mean over directions": {"r²SCAN": 5.95, "PBEsol": 5.68, "RPBE": 5.8, "LAK": 5.93}, "the methods' range, as % of their mean": 5, "that resistivity along each axis, in r²SCAN": {"a": 6.61, "b": 4.9, "c": 6.12}, "that resistivity from the small cell, in r²SCAN": {"relaxed": 5.94, "with the host's atoms left on their sites": 6.29}, "the relaxed defect, in r²SCAN": {"nearest atoms' distances from it, Å (and those of their sites in the perfect crystal)": ["1 Al at 1.88 (2.02)", "1 Al at 1.91 (1.98)", "1 Al at 2.08 (2.04)", "1 Al at 2.09 (2.04)"], "largest move of a host atom, Å": 0.16, "distance from the site's middle, Å": 1.52, "swelling of the crystal at a fixed number of sites, Å³, from the stress": -4.3, "Bader charge, e": -1.02}, "search": {"starts": 11, "of which ended in this form": 1, "next lowest ends, in r²SCAN": [{"eV higher, in the small cell": 0.25, "nearest atoms": {"Cu": 1, "Al": 2}, "shortest distance, Å": 1.65}, {"eV higher, in the small cell": 0.41, "nearest atoms": {"Cu": 1, "Al": 2}, "shortest distance, Å": 1.69}, {"eV higher, in the small cell": 0.44, "nearest atoms": {"Cu": 2}, "shortest distance, Å": 1.6}]}}, {"defect": "H bound to a vacancy on the Cu site 4i (number 2)", "the added resistivity in the dilute limit, in µΩ·cm per at.%, as a mean over directions": {"r²SCAN": 6.68, "PBEsol": 6.24, "RPBE": 6.66, "LAK": 6.77}, "the methods' range, as % of their mean": 8, "that resistivity along each axis, in r²SCAN": {"a": 8.27, "b": 5.27, "c": 6.35}, "that resistivity from the small cell, in r²SCAN": {"relaxed": 6.52, "with the host's atoms left on their sites": 6.96}, "the relaxed defect, in r²SCAN": {"nearest atoms' distances from it, Å (and those of their sites in the perfect crystal)": ["1 Cu at 1.81 (1.88)", "1 Al at 1.88 (1.78)", "1 Al at 1.92 (1.91)", "1 Al at 2.04 (2.11)"], "largest move of a host atom, Å": 0.12, "distance from the site's middle, Å": 1.53, "swelling of the crystal at a fixed number of sites, Å³, from the stress": -2.2, "Bader charge, e": -0.81}, "search": {"starts": 7, "of which ended in this form": 4, "next lowest ends, in r²SCAN": [{"eV higher, in the small cell": 0.25, "nearest atoms": {"Cu": 1, "Al": 2}, "shortest distance, Å": 1.65}, {"eV higher, in the small cell": 0.37, "nearest atoms": {"Cu": 1, "Al": 2}, "shortest distance, Å": 1.62}]}}], "where it sits": {"about": "Each place's energy over the lowest one's, in eV, with any host atom that it replaces returned to the crystal. Vibrations are left out, and this doesn't say how much dissolves. Where a neighbour has filled the site, it's that site's atom that is returned, and the energy includes that antisite's, which can be nothing at a bound. The energies depend on the host's chemical potentials, and are given at the two outer bounds, where one of its own point defects costs nothing. A compound that forms a second phase first can stop an eV or more short of either. A functional is left out if those defects lack it, or if in it they would form by themselves. A place that is lowest at both bounds is lowest at any composition, and otherwise these don't settle it.", "at the bound that is rich in Cu": {"between the sites": {"r²SCAN": 0.0, "PBEsol": 0.0, "RPBE": 0.0}, "bound to a vacancy on the Al site 2d": {"r²SCAN": 0.29, "PBEsol": 0.4, "RPBE": 0.23}, "at a vacancy of Cu, near Cu on the Al site 4i (number 1)": {"r²SCAN": 0.54, "PBEsol": 0.56, "RPBE": 0.39}, "begun on the Al site 4i (number 2), with a host atom displaced": {"r²SCAN": 0.73, "PBEsol": 0.85, "RPBE": 0.65}, "bound to a vacancy on the Cu site 2a": {"r²SCAN": 0.72, "PBEsol": 0.82, "RPBE": 0.59}, "bound to a vacancy on the Cu site 4i (number 1)": {"r²SCAN": 0.32, "PBEsol": 0.31, "RPBE": 0.22}, "bound to a vacancy on the Cu site 4i (number 2)": {"r²SCAN": 0.25, "PBEsol": 0.31, "RPBE": 0.19}}, "at the bound that is rich in Al": {"between the sites": {"r²SCAN": 0.21, "PBEsol": 0.16, "RPBE": 0.21}, "bound to a vacancy on the Al site 2d": {"r²SCAN": 0.94, "PBEsol": 1.02, "RPBE": 0.84}, "at a vacancy of Cu, near Cu on the Al site 4i (number 1)": {"r²SCAN": 1.2, "PBEsol": 1.19, "RPBE": 1.0}, "begun on the Al site 4i (number 2), with a host atom displaced": {"r²SCAN": 1.39, "PBEsol": 1.47, "RPBE": 1.25}, "bound to a vacancy on the Cu site 2a": {"r²SCAN": 0.48, "PBEsol": 0.52, "RPBE": 0.4}, "bound to a vacancy on the Cu site 4i (number 1)": {"r²SCAN": 0.07, "PBEsol": 0.0, "RPBE": 0.03}, "bound to a vacancy on the Cu site 4i (number 2)": {"r²SCAN": 0.0, "PBEsol": 0.0, "RPBE": 0.0}}, "halfway between those": {"between the sites": {"r²SCAN": 0.0, "PBEsol": 0.0, "RPBE": 0.01}, "bound to a vacancy on the Al site 2d": {"r²SCAN": 0.51, "PBEsol": 0.63, "RPBE": 0.44}, "at a vacancy of Cu, near Cu on the Al site 4i (number 1)": {"r²SCAN": 0.77, "PBEsol": 0.8, "RPBE": 0.6}, "begun on the Al site 4i (number 2), with a host atom displaced": {"r²SCAN": 0.96, "PBEsol": 1.08, "RPBE": 0.86}, "bound to a vacancy on the Cu site 2a": {"r²SCAN": 0.5, "PBEsol": 0.59, "RPBE": 0.4}, "bound to a vacancy on the Cu site 4i (number 1)": {"r²SCAN": 0.09, "PBEsol": 0.08, "RPBE": 0.03}, "bound to a vacancy on the Cu site 4i (number 2)": {"r²SCAN": 0.02, "PBEsol": 0.07, "RPBE": 0.0}}}, "series": ["The resistivity of H between the sites in conductors for wiring", "The resistivity of foreign atoms between the sites of CuAl", "The resistivity of H in place of an atom in conductors for wiring", "The resistivity of foreign atoms on the Al site 2d of CuAl", "The resistivity of H paired with a vacancy or a displaced atom in conductors for wiring", "The resistivity of foreign atoms on the Al site 4i (number 2) of CuAl", "The resistivity of foreign atoms on the Cu site 2a of CuAl", "The resistivity of foreign atoms on the Cu site 4i (number 1) of CuAl", "The resistivity of foreign atoms on the Cu site 4i (number 2) of CuAl"], "structures, in r²SCAN": {"crystal": {"primitive vectors, Å": [[0.0, -4.0646, 0.0], [-5.9887, 2.0323, 0.0005], [-2.067, 2.0323, -5.6235]], "atoms, Å": ["Al -4.0278 0 -2.8115", "Al -2.0112 -2.0323 -3.0278", "Al -6.0445 2.0323 -2.5952", "Al -1.4504 -2.0323 -0.0246", "Al -6.6052 2.0323 -5.5984", "Cu 0 0 0", "Cu -5.9096 0 -4.2724", "Cu -2.146 0 -1.3506", "Cu -3.792 -2.0323 -1.2823", "Cu -4.2636 2.0323 -4.3407"], "supercell, in primitive vectors": [[4, 1, 1], [-2, 1, 1], [-1, -3, 1]]}, "H between the sites": {"place in the crystal, Å": [-2.001, 0.0, -2.95], "nearest atoms, from there": ["H 0 0 0", "Cu -0.152 0 1.628", "Al 2.001 0 0.366", "Al -2.067 0 0.151", "Al -0.024 -2.133 -0.107", "Al -0.024 2.133 -0.107", "Al 1.391 0 -2.655", "Al -1.522 0 -2.697", "Cu -1.79 -2.034 1.659", "Cu -1.79 2.034 1.659", "Cu 2.08 2.029 -1.312", "Cu 2.08 -2.029 -1.312", "Cu -2.265 -2.034 -1.382", "Cu -2.265 2.034 -1.382", "Cu -0.064 2.03 -2.673", "Cu -0.064 -2.03 -2.673", "Cu 1.998 0 2.928", "Al 0.549 -2.043 2.927", "Al 0.549 2.043 2.927", "Al -2.539 0 2.977", "Cu 3.732 0 -1.4", "Cu -3.916 0 -1.331", "Cu -0.192 0 4.249", "Cu -0.146 -4.08 1.599", "Cu -0.146 4.08 1.599", "Al 3.973 2.037 0.136", "Al 3.973 -2.037 0.136"]}, "H bound to a vacancy on the Al site 2d": {"place in the crystal, Å": [-4.028, 0.0, -2.811], "nearest atoms, from there": ["H -0.239 0.317 -1.167", "Cu 1.786 0.004 1.421", "Cu -1.836 -0.009 -1.414", "Cu -0.226 2.015 -1.487", "Cu 0.238 -2.044 1.493", "Cu 0.241 2.055 1.507", "Cu -0.241 -2.053 -1.515", "Al -0.475 0.002 2.698", "Al 1.982 -1.975 -0.221", "Al -1.99 -2.003 0.233", "Al 2.002 1.995 -0.204", "Al -2.009 2.027 0.246", "Al 0.53 -0.005 -2.862", "Al 3.935 -0.001 0.234", "Al -3.94 0.006 -0.204", "Cu 1.951 -2.027 -2.794", "Cu -1.951 -2.022 2.801", "Cu -1.952 2.023 2.803", "Cu 1.957 2.032 -2.803", "Al 0.004 4.054 0.004", "Al 0.002 -4.056 -0.002", "Al 2.553 -2.016 2.74", "Al 2.555 2.018 2.747", "Al -2.555 -2.027 -2.763", "Al -2.568 2.028 -2.777", "Al 3.411 0.001 -2.77", "Al -3.403 0 2.784"]}, "H at a vacancy of Cu, near Cu on the Al site 4i (number 1)": {"place of the site that lost its atom, Å": [-2.011, -2.032, -3.028], "nearest atoms, from there": ["Cu 0.053 0 0.022", "H 1.749 0 0.152", "Cu -1.757 0 1.75", "Cu -0.043 0 -2.607", "Cu -2.25 0 -1.361", "Cu -0.15 -2.073 1.739", "Cu -0.15 2.073 1.739", "Al -1.894 -1.963 0.157", "Al -1.894 1.963 0.157", "Al 1.884 -1.987 0.417", "Al 1.884 1.987 0.417", "Al 0.555 0 2.95", "Al 1.441 -1.949 -2.487", "Al 1.441 1.949 -2.487", "Al -1.479 2.02 -2.651", "Al -1.479 -2.02 -2.651", "Al 3.833 0 0.126", "Al -3.996 0 0.438", "Al 0.008 -4.085 0.011", "Al 0.008 4.085 0.011", "Cu 2.013 -2.034 3.024", "Cu 2.013 2.034 3.024", "Al -2.517 2.029 3.029", "Al -2.517 -2.029 3.029", "Cu 2.121 0 -3.906", "Cu 3.746 -2.055 -1.272", "Cu 3.746 2.055 -1.272", "Al 3.464 0 3.036"]}, "H begun on the Al site 4i (number 2), with a host atom displaced": {"place in the crystal, Å": [-1.45, -2.032, -0.025], "nearest atoms, from there": ["Cu -0.385 0 -0.033", "H 1.316 0 -0.016", "Cu 1.438 -1.916 0.024", "Cu 1.438 1.916 0.024", "Cu -0.768 2.053 1.297", "Cu -0.768 -2.053 1.297", "Cu -0.697 -2.082 -1.33", "Cu -0.697 2.082 -1.33", "Al -0.447 0 2.717", "Cu -2.441 0 1.414", "Al -0.61 0 -2.796", "Al 3.116 0 0.055", "Al 1.381 -2.046 -2.579", "Al 1.381 2.046 -2.579", "Al -3.013 1.93 -0.047", "Al -3.013 -1.93 -0.047", "Al 1.502 2.063 2.615", "Al 1.502 -2.063 2.615", "Al 0.016 -4.046 0.004", "Al 0.016 4.046 0.004", "Al -2.55 -2 -2.793", "Al -2.55 2 -2.793", "Cu 3.601 2.042 1.385", "Cu 3.601 -2.042 1.385", "Cu 3.642 2.042 -1.274", "Cu 3.642 -2.042 -1.274", "Al 3.387 0 -2.783"]}, "H bound to a vacancy on the Cu site 2a": {"place in the crystal, Å": [0.0, 0.0, 0.0], "nearest atoms, from there": ["H 0 1.414 0", "Al -1.408 -1.948 -0.025", "Al 1.408 -1.948 0.025", "Al 0.029 -0.039 2.513", "Al -0.029 -0.039 -2.513", "Al 1.568 2.008 0.029", "Al -1.568 2.008 -0.029", "Cu -2.174 -0.011 -1.349", "Cu 2.174 -0.011 1.349", "Cu -2.228 -0.01 1.275", "Cu 2.228 -0.01 -1.275", "Al -1.935 2.004 2.782", "Al 1.935 2.004 -2.782", "Al -1.948 -2.022 2.789", "Al 1.948 -2.022 -2.789", "Cu 0 -3.993 0", "Al 1.988 1.999 3.001", "Al -1.988 1.999 -3.001", "Cu 0 4.118 0", "Al -2.005 -2.021 -3.013", "Al 2.005 -2.021 3.013", "Cu -3.802 -2.034 -1.281", "Cu 3.802 -2.034 1.281", "Cu 3.828 2.03 1.314", "Cu -3.828 2.03 -1.314", "Al -4.548 -0.002 0.024", "Al 4.548 -0.002 -0.024"]}, "H bound to a vacancy on the Cu site 4i (number 1)": {"place in the crystal, Å": [-5.91, 0.0, -4.272], "nearest atoms, from there": ["H -0.133 0.003 1.511", "Al 1.745 0 1.375", "Al -2.014 -0.001 1.153", "Al -0.644 -1.948 -1.216", "Al -0.644 1.949 -1.218", "Cu -2.131 0 -1.341", "Cu 1.67 -2.056 -0.039", "Cu 1.67 2.056 -0.04", "Cu 0.03 0 -2.668", "Al -0.122 2.078 1.694", "Al -0.122 -2.08 1.694", "Al 2.35 0 -1.318", "Cu 1.681 -2.013 -2.668", "Cu 1.682 2.014 -2.668", "Cu 0.005 4.06 0.004", "Cu 0.006 -4.061 0.004", "Cu 2.108 -2.026 2.959", "Cu 2.108 2.026 2.96", "Cu -2.215 -2.023 2.907", "Cu -2.215 2.023 2.908", "Al -3.583 -2.024 -1.382", "Al -3.583 2.025 -1.382", "Cu -4.351 0 -0.076", "Al 1.382 0 4.291", "Al -2.216 0 -3.941", "Al -1.533 0 4.255"]}, "H bound to a vacancy on the Cu site 4i (number 2)": {"place in the crystal, Å": [-3.792, -2.032, -1.282], "nearest atoms, from there": ["H -1.265 0.86 -0.106", "Al 1.71 0.006 -1.648", "Al -0.686 -1.975 1.249", "Al -0.248 1.959 -1.493", "Cu -2.153 0.017 1.228", "Al -0.668 2.008 1.318", "Al -0.223 -1.997 -1.53", "Al 2.262 0.004 1.202", "Cu 1.645 -2.048 -0.077", "Cu 1.656 2.058 -0.077", "Cu -0.062 -0.003 2.662", "Al -2.302 -0.033 -1.394", "Cu -0.461 -0.005 -3.059", "Cu 1.588 -2.019 2.545", "Cu 1.592 2.02 2.55", "Cu -0.008 4.038 -0.016", "Cu 0 -4.053 -0.007", "Cu -2.112 2.027 -2.995", "Cu -2.117 -2.04 -2.994", "Al -3.616 -2.019 1.246", "Cu -4.343 0.002 -0.067", "Al -3.669 2.037 1.28", "Al -2.149 0.008 3.869", "Al 3.726 -2.028 -1.316", "Al 3.734 2.031 -1.315"]}}, "run_times": ["r²SCAN relaxation of the perfect crystal in our DFT code (10 atoms): 43 s on 8 vCPUs (AMD EPYC).", "r²SCAN relaxations from several starts, without symmetry, in our DFT code, 9 runs (80 to 81 atoms): 421 to 4,030 s each on 16 vCPUs (AMD EPYC, AMD EPYC 9755, AMD EPYC 9R45, Intel Xeon, Intel Xeon 6975P-C).", "r²SCAN search for lower electronic states in our DFT code, 4 runs (80 to 81 atoms): 312 to 664 s each on 16 vCPUs (AMD EPYC, AMD EPYC 9R45, Intel Xeon).", "PBEsol stresses of the perfect crystal, for its volume, in our DFT code (10 atoms): 108 s on 8 vCPUs (AMD EPYC).", "PBEsol search for lower electronic states in our DFT code, 6 runs (80 to 81 atoms): 228 to 868 s each on 16 vCPUs (AMD EPYC, Intel Xeon, Intel Xeon 6975P-C, Intel Xeon Platinum 8259CL, Intel Xeon Platinum 8375C).", "RPBE stresses of the perfect crystal, for its volume, in our DFT code (10 atoms): 80 s on 8 vCPUs (AMD EPYC).", "RPBE search for lower electronic states in our DFT code, 7 runs (80 to 81 atoms): 205 to 664 s each on 16 vCPUs (AMD EPYC, Intel Xeon, Intel Xeon 6975P-C, Intel Xeon Platinum 8488C).", "r²SCAN relaxation in our DFT code, in which at least one calculation stopped for want of memory, 15 runs: 197 to 3,142 s each on 16 vCPUs (AMD EPYC, AMD EPYC 9755, Intel Xeon, Intel Xeon 6975P-C, Intel Xeon Platinum 8259CL).", "r²SCAN relaxation in our DFT code, 15 runs (240 to 241 atoms): 21 to 51 s each on one H100.", "r²SCAN residual resistivity in our DFT code, 16 runs (80 to 241 atoms): 331 to 1,515 s each on 16 vCPUs (AMD EPYC, AMD EPYC 9755, Intel Xeon, Intel Xeon 6975P-C, Intel Xeon Platinum 8375C).", "PBEsol residual resistivity in our DFT code, 4 runs (240 to 241 atoms): 429 to 1,244 s each on 16 vCPUs (AMD EPYC, AMD EPYC 9755, Intel Xeon, Intel Xeon 6975P-C).", "RPBE residual resistivity in our DFT code, 4 runs (240 to 241 atoms): 491 to 1,581 s each on 16 vCPUs (AMD EPYC, AMD EPYC 9755, Intel Xeon, Intel Xeon 6975P-C).", "LAK stresses of the perfect crystal, for its volume, in our DFT code (10 atoms): 170 s on 8 vCPUs (AMD EPYC).", "LAK residual resistivity in our DFT code, in which at least one calculation stopped for want of memory, 7 runs: 217 to 689 s each on 16 vCPUs (AMD EPYC, Intel Xeon, Intel Xeon 6975P-C).", "LAK residual resistivity in our DFT code, 7 runs (240 to 241 atoms): 38 to 50 s each on one H100.", "r²SCAN single point on the perfect supercell in our DFT code, 2 runs (80 to 240 atoms): 45 to 86 s each on 16 vCPUs (AMD EPYC).", "PBEsol single point on the perfect supercell in our DFT code (240 atoms): 87 s on 16 vCPUs (AMD EPYC).", "RPBE single point on the perfect supercell in our DFT code (240 atoms): 68 s on 16 vCPUs (AMD EPYC).", "r²SCAN stresses of the perfect crystal, for its volume, in our DFT code (10 atoms): 105 s on 8 vCPUs (AMD EPYC).", "r²SCAN search for lower electronic states in our DFT code, in which at least one calculation stopped for want of memory, 3 runs: 982 to 1,457 s each on 16 vCPUs (Intel Xeon, Intel Xeon Platinum 8375C).", "r²SCAN search for lower electronic states in our DFT code, 3 runs (80 atoms): 28 s each on one H100.", "PBEsol search for lower electronic states in our DFT code, in which at least one calculation stopped for want of memory: 322 s on 16 vCPUs (AMD EPYC).", "PBEsol search for lower electronic states in our DFT code (80 atoms): 22 s on one H100.", "r²SCAN residual resistivity in our DFT code, in which at least one calculation stopped for want of memory, 3 runs: 423 to 784 s each on 16 vCPUs (AMD EPYC, Intel Xeon).", "r²SCAN residual resistivity in our DFT code, 3 runs (240 atoms): 43 to 48 s each on one H100.", "PBEsol residual resistivity in our DFT code, in which at least one calculation stopped for want of memory, 3 runs: 309 to 740 s each on 16 vCPUs (AMD EPYC, Intel Xeon 6975P-C, Intel Xeon Platinum 8488C).", "PBEsol residual resistivity in our DFT code, 3 runs (240 atoms): 39 to 54 s each on one H100.", "RPBE residual resistivity in our DFT code, in which at least one calculation stopped for want of memory, 3 runs: 180 to 307 s each on 16 vCPUs (AMD EPYC 9755, Intel Xeon, Intel Xeon 6975P-C).", "RPBE residual resistivity in our DFT code, 3 runs (240 atoms): 32 to 35 s each on one H100."]}